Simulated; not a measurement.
{"formula": "Y3Mg3CuAgAl", "space_group": "P-6", "property": "optical response and colour of a metal", "method": {"name": "r²SCAN", "program": "dft", "known_error": "In our tests on 21 metals, its reflectance near 633 nm missed the measured one by 4 percentage points in the median, but by 19 to 28 in copper, TiN and AuAl₂, and in an earlier test by 38 in VN."}, "notes": ["The spectrum is that of independent particles, without local fields or spin–orbit coupling. The free electrons' damping isn't calculated, but taken as 0.1 eV. The transitions between bands are smeared by 0.1 eV, and their lifetimes, which would smooth peaks and dips, are left out.", "A reflectance is a flat surface's at normal incidence, and the colour is that of its mirror reflection in daylight. They and ε are means over polarisations. The film is free-standing and has that mean ε, and the sunlight is AM1.5G. The sphere is far smaller than the wavelength, and a value for a range is a mean over photon energy.", "The lowest plasmon is taken as the first energy at which ε₁ rises through zero with an ε₂ under 2, or under 5 if that zero is sharp. The strongest peak of energy loss can lie far higher. Over 8 eV ε₁ often grazes zero, so the plasmon can be many eV wide, and another zero could have counted. Its energy hasn't been tested against measurement."], "structure": {"cell": {"a": 7.549, "c": 4.173}, "sites": [["Y", "3j", 0.002, 0.408, 0], ["Mg", "3k", 0.2394, 0.2373, 0.5], ["Cu", "1a", 0, 0, 0], ["Ag", "1d", "1/3", "2/3", 0.5], ["Al", "1f", "2/3", "1/3", 0.5]], "relaxed_in": "r²SCAN", "starting_structure": "a calculated one from the Open Quantum Materials Database"}, "values": {"unscreened_plasma_energy_of_free_electrons_eV": 3.5, "least_unscreened_plasma_energy_over_polarisations_eV": 2.59, "polarisation_of_plasmon_and_onset": "along c", "lowest_plasmon_eV": 12.1, "interband_onset_eV": null, "reflectance_percent": {"450 nm": 58, "550 nm": 68, "633 nm": 64, "650 nm": 64}, "permittivity_at_633_nm": {"ε1": -9.4, "ε2": 19}, "interband_ε2": {"0.5 eV": 61, "0.75 eV": 52, "1 eV": 32, "1.25 eV": 23, "1.5 eV": 26, "2 eV": 18, "3 eV": 6.6, "5 eV": 6.2}, "plasmonic_quality_−ε1/ε2_at_633_nm": 0.51, "colour_CIELAB": {"L*": 85, "a*": -3, "b*": 7, "C*": 7}, "sunlight_absorbed_by_an_opaque_piece_percent": 35, "daylight_through_a_10_nm_film_percent": 29, "width_of_hyperbolic_range_eV": 0.0, "absorption_of_a_small_sphere_in_water_um2_per_um3": {"400 to 700 nm": 25, "700 to 1350 nm": 5.4}, "mean_interband_ε2_from_800_to_2500_nm": 37}, "ground_state": {"method": "r²SCAN", "program": "dft", "energy_above_hull_meV_per_atom": 18, "magnetic_order": "none"}, "notes_on_the_results": {"notes": ["The free electrons' plasma energy is 3.50 eV (2.6 across c and 4.8 along c). The plasmon is given for light polarised along c, where the crystal conducts best. That polarisation's ε₁ first rises through zero at 3.74 eV, but with an ε₂ of 4.5 that is too damped to count as a plasmon. With such a loss a zero counts only if its width is under a fifth of its energy, and this one's width is 0.95 eV. The lowest zero that is sharp, or has little loss, is the plasmon at 12.10 eV.", "Up to 8 eV, the mean ε₂ of the transitions between bands has a local peak of 7.0 at 4.7 eV. For light polarised along c, the ε₂ of the transitions between bands is already over 1 at 0.3 eV, the lowest energy that is looked at, so no onset is given. A clear window, in which it stays under 1 just above the plasmon, is looked for only where the plasmon lies under 5 eV.", "At 633 nm, depending on the polarisation, it reflects 65% across c and 62% along c, a contrast of 3 points.", "Between 0.5 and 5 eV, a small sphere of it in water absorbs with its most prominent peak at 3.57 eV, where its cross-section for each volume is 89 μm² per μm³ and ε is −2.6 + 3.8i for the polarisation that absorbs most. The sphere's plasmon needs ε₁ near −3.5 and a small ε₂.", "From 3.74 eV to 3.90 eV, ε₁ is negative for one polarisation and positive for another, and that is the widest of several such stretches. But to count as hyperbolic it has to be larger in size than ε₂ in both, and no such range is 0.05 eV wide. Within that stretch it comes nearest at 3.84 eV, where ε is −0.39 + 3.8i across c and 0.54 + 5.4i along c."]}, "run_times": {"this_property": ["r²SCAN single point with independent-particle optics (9 atoms, 396 k-points, 128 bands, k·p interpolation between the k-points): 1.9 min on 4 vCPUs (AMD EPYC)."]}}